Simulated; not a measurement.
{"formula": "Ti3MoN4", "space_group": "Pm-3m", "property": "optical response and colour of a metal", "method": {"name": "r²SCAN", "program": "dft", "known_error": "In our tests on 21 metals, its reflectance near 633 nm missed the measured one by 4 percentage points in the median, but by 19 to 28 in copper, TiN and AuAl₂, and in an earlier test by 38 in VN."}, "notes": ["The spectrum is that of independent particles, without local fields or spin–orbit coupling. The free electrons' damping isn't calculated, but taken as 0.1 eV. The transitions between bands are smeared by 0.1 eV, and their lifetimes, which would smooth peaks and dips, are left out.", "A reflectance is a flat surface's at normal incidence, and the colour is that of its mirror reflection in daylight. They and ε are means over polarisations. The film is free-standing and has that mean ε, and the sunlight is AM1.5G. The sphere is far smaller than the wavelength, and a value for a range is a mean over photon energy.", "The lowest plasmon is taken as the first energy at which ε₁ rises through zero with an ε₂ under 2, or under 5 if that zero is sharp. The strongest peak of energy loss can lie far higher. Over 8 eV ε₁ often grazes zero, so the plasmon can be many eV wide, and another zero could have counted. Its energy hasn't been tested against measurement."], "values": {"unscreened_plasma_energy_of_free_electrons_eV": 7.53, "lowest_plasmon_eV": 12.71, "interband_onset_eV": null, "reflectance_percent": {"450 nm": 48, "550 nm": 75, "633 nm": 82, "650 nm": 83}, "permittivity_at_633_nm": {"ε1": -14, "ε2": 6.1}, "interband_ε2": {"0.5 eV": 71, "0.75 eV": 34, "1 eV": 23, "1.25 eV": 18, "1.5 eV": 9.8, "2 eV": 5.2, "3 eV": 3.8, "5 eV": 6.2}, "plasmonic_quality_−ε1/ε2_at_633_nm": 2.3, "colour_CIELAB": {"L*": 89, "a*": -4, "b*": 24, "C*": 24}, "sunlight_absorbed_by_an_opaque_piece_percent": 22, "daylight_through_a_10_nm_film_percent": 50, "absorption_of_a_small_sphere_in_water_um2_per_um3": {"400 to 700 nm": 39, "700 to 1350 nm": 1.9}, "mean_interband_ε2_from_800_to_2500_nm": 27}, "structure": {"cell": {"a": 4.254}, "sites": [["Ti", "3c", 0, 0.5, 0.5], ["Mo", "1a", 0, 0, 0], ["N", "1b", 0.5, 0.5, 0.5], ["N", "3d", 0.5, 0, 0]], "relaxed_in": "r²SCAN", "starting_structure": "an ordered model of a disordered alloy, made by putting other elements into a structure from the Materials Project or the Crystallography Open Database and relaxing it with the learned potential PET-OMat"}, "ground_state": {"method": "r²SCAN", "program": "dft", "energy_above_hull_meV_per_atom": 95, "magnetic_order": "none"}, "notes_on_the_results": {"notes": ["The mean ε₁ first rises through zero at 3.01 eV, but with an ε₂ of 4.0 that is too damped to count as a plasmon. With such a loss a zero counts only if its width is under a fifth of its energy, and this one's width is 1.18 eV. The lowest zero that is sharp, or has little loss, is the plasmon at 12.71 eV.", "Up to 8 eV, the mean ε₂ of the transitions between bands has a local peak of 9.1 at 6.8 eV. It is already over 1 at 0.3 eV, the lowest energy that is looked at, so no onset is given. A clear window, in which it stays under 1 just above the plasmon, is looked for only where the plasmon lies under 5 eV.", "Between 0.5 and 5 eV, a small sphere of it in water absorbs with its most prominent peak at 2.70 eV, where its cross-section for each volume is 87 μm² per μm³ and ε is −3.2 + 3.3i. The sphere's plasmon needs ε₁ near −3.5 and a small ε₂."]}, "run_times": {"this_property": ["r²SCAN single point with independent-particle optics (8 atoms, 686 k-points, 47 empty bands): 3.1 min on 4 vCPUs (AMD EPYC)."]}}